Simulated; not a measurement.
{"formula": "C42H18F8O4", "space_group": "P-1", "property": "effective masses", "method": {"name": "r²SCAN+rVV10 without spin–orbit coupling or phonons, as the bare bands' conductivity masses, averaged over each edge's carriers at 300 K", "program": "The DFT code and BoltzTraP2 26.3.1"}, "notes": ["A carrier's mass is the harmonic mean over directions.", "The distance to the next band is the least at one k-point, among the states within 0.1 eV of the edge.", "A density-of-states mass gives the effective density of states at 300 K, and can lie under the conductivity mass where a band isn't parabolic.", "Values are capped at 50 mₑ. A heavier mass is only rough, and the interpolation's noise can make it far too light.", "Coordinates of k are in the reciprocal axes of the conventional cell."], "caution": "The crystal's structure or ground state is in some doubt; see the notes after the results.", "structure": {"cell": {"a": 8.173, "b": 9.659, "c": 10.153, "alpha": 70.92, "beta": 81.36, "gamma": 71.35}, "sites": [["C", "2i", 0.0081, 0.2234, 0.3547], ["C", "2i", 0.0367, 0.4243, 0.1418], ["C", "2i", 0.065, 0.6254, 0.9275], ["C", "2i", 0.072, 0.344, 0.284], ["C", "2i", 0.0947, 0.8239, 0.7128], ["C", "2i", 0.0987, 0.5488, 0.0679], ["C", "2i", 0.1292, 0.7508, 0.8504], ["C", "2i", 0.2287, 0.292, 0.7079], ["C", "2i", 0.2308, 0.1018, 0.94], ["C", "2i", 0.232, 0.9101, 0.171], ["C", "2i", 0.2729, 0.4184, 0.6212], ["C", "2i", 0.2774, 0.2291, 0.8475], ["C", "2i", 0.2795, 0.0457, 0.076], ["C", "2i", 0.2788, 0.8596, 0.3169], ["C", "2i", 0.373, 0.4847, 0.669], ["C", "2i", 0.3715, 0.9254, 0.3632], ["C", "2i", 0.3771, 0.2986, 0.8966], ["C", "2i", 0.3774, 0.1154, 0.1246], ["C", "2i", 0.4239, 0.4256, 0.8034], ["C", "2i", 0.4249, 0.2398, 0.0358], ["C", "2i", 0.4322, 0.0539, 0.2701], ["H", "2i", 0.0367, 0.1634, 0.4632], ["H", "2i", 0.1477, 0.9177, 0.6556], ["H", "2i", 0.1516, 0.3797, 0.3353], ["H", "2i", 0.1725, 0.5885, 0.1205], ["H", "2i", 0.1537, 0.049, 0.9052], ["H", "2i", 0.2052, 0.788, 0.9034], ["H", "2i", 0.2362, 0.7634, 0.3846], ["H", "2i", 0.408, 0.8869, 0.4707], ["H", "2i", 0.499, 0.2922, 0.0742], ["O", "2i", 0.1595, 0.839, 0.1307], ["O", "2i", 0.4728, 0.895, 0.6882], ["F", "2i", 0.1357, 0.2305, 0.6586], ["F", "2i", 0.2224, 0.4817, 0.4908], ["F", "2i", 0.4158, 0.6057, 0.5817], ["F", "2i", 0.483, 0.5083, 0.1533]], "relaxed_in": "r²SCAN+rVV10", "starting_structure": "a measured one from the Crystallography Open Database"}, "values": {"electron_mass_mₑ": 7.0, "electron_masses_by_direction_mₑ": {"at 13° from the normal to the ac plane": 4.1, "at 18° from [101]": 7.0, "at 14° from [10−1]": 22}, "electron_density_of_states_mass_mₑ": 5.3, "effective_density_of_conduction_states_at_300_K_per_cm3": 3e+20, "conduction_bottom_at": "zone-boundary point k = (0, 0.5, 0)", "distance_to_the_next_conduction_band_eV": 0.07, "hole_mass_mₑ": "over 50", "hole_masses_by_direction_mₑ": {"at 6° from [1−10]": 39, "at 21° from [11−1]": "over 50", "at 11° from [111]": "over 50"}, "hole_density_of_states_mass_mₑ": 17, "effective_density_of_valence_states_at_300_K_per_cm3": 1.7e+21, "valence_top_at": "zone-boundary point k = (0, 0, 0.5)", "distance_to_the_next_valence_band_eV": 0.51}, "ground_state": {"method": "r²SCAN+rVV10", "program": "dft", "energy_above_hull_meV_per_atom": 314, "magnetic_order": "none"}, "notes_on_the_results": {"notes": ["Holes, whose edge lies at the zone-boundary point k = (0, 0, 0.5): 38.9 mₑ at 6° from [1−10], 150 at 21° from [11−1] and 770 at 11° from [111], with a harmonic mean of 89. Their density-of-states mass, with all bands and valleys, is 16.9 mₑ. At the edge's own wavevector, the next band lies 0.68 eV lower. Among the states within 0.1 eV of the edge, that vertical distance falls to about 0.51 eV.", "The remaining notes are on the crystal's structure and ground state.", "Its volume ends 6% smaller than in the measured structure from which it began. The calculation leaves out thermal and zero-point expansion.", "In our tests on crystals of molecules, so narrow a gap in r²SCAN+rVV10 was typically 25 to 40% narrower than HSE06's, which may itself be too narrow."], "on_the_method": {"known_error": "We have no test on crystals of molecules or on bands as narrow as its electrons' and holes', whose masses depend strongly on the functional, and whose real carriers often hop as small polarons."}}, "run_times": {"this_property": ["r²SCAN+rVV10 single point with band energies, 5 runs (72 atoms, 18 k-points): from 21 s (bands at 1 k-point) to 2.7 min (bands at 320 k-points) on 16 vCPUs, summing to 6.0 min.", "BoltzTraP2, band interpolation and Boltzmann transport (72 atoms, 3 bands, 240 irreducible k-points): 2 s on 4 vCPUs (AMD EPYC).", "Together these used 97 vCPU-minutes."]}}